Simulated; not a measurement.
{"defect": "Al in place of Zr", "place": "10.8 Å from the electrode's outer plane at interface 1, in the monoclinic ZrO₂", "stack": "monoclinic ZrO₂(010) between TiN(001) electrodes with 5.5 more O per nm²", "series": ["Al in place of the oxide's cation, in a stack of monoclinic ZrO₂(010) between TiN(001) electrodes with 5.5 more O per nm², by its depth", "Impurities in place of the oxide's cation in the middle of the oxide, in a stack of monoclinic ZrO₂(010) between TiN(001) electrodes with 5.5 more O per nm², by the element", "Al in place of the oxide's cation in the middle of the oxide, for monoclinic ZrO₂ between electrodes, by the electrode"], "model": "The clean cell has 300 atoms and an area of 108 Å², with sides of 10.7 and 10.8 Å. It repeats the electrode and the oxide with no vacuum, so it's a shorted capacitor with two interfaces, whose outer planes of metal are 22.0 Å apart. The electrode is 5 atomic planes of rock-salt TiN(001). It's strained by +3.3% and −2.3% in the plane, to fit the oxide, which has r²SCAN's lattice. The oxide has 6 O atoms beyond its formula for each interface. From interface 1 to 2, its planes of 8 cations have 14, 16, 16, 16, 16, 16, 16 and 14 O atoms before, between and after them. The learned potential PET-MAD annealed its faces from 2200 K, with springs that kept the electrode whole and the layers from mixing. r²SCAN took the lowest of 3 such stacks, tried 14 local disturbances on it (none of the last round lowered it by over 0.06 eV), and relaxed its atoms and period. It is one model, and a real interface has many structures.", "method": "Plane-wave PAW DFT, with waves that fade out about a cutoff of 510 eV and end at 561, a shifted 2×2×1 k-mesh and 0.2 eV of Gaussian smearing, extrapolated to none. The meta-GGA r²SCAN and the screened hybrid HSE06 each relaxed all the atoms, and the meta-GGA LAK is a single point on r²SCAN's structures. Each functional's last run had a search for lower electronic states, and a free spin unless a note says otherwise. A hybrid gives the oxide the widest gap of these, and is the least suited to the metal. The learned potential PET-MAD relaxed 14 starts at this site. r²SCAN relaxed 4 of the resulting forms, and then the lowest with its ions moved as for a higher and a lower charge. HSE06 began from r²SCAN's lowest, from any near rival of another charge, and with those moves if a level lay near the Fermi level. Before r²SCAN's lowest form was chosen, another learned potential relaxed 64 distortions of the best so far, which gave no new form to try. The lattice is the clean stack's. Every formation energy includes r²SCAN's step to a 4×4×1 mesh, which is −0.05 eV. The oxide's band edges are its bulk's in the same functional, lined up by the potential at its inner atoms. The cell is neutral, so any charge on the defect comes from the electrodes, whose Fermi level sets it. Every value is for this cell's 9.2 × 10¹³ defects per cm², with no correction to a lone defect. Inside the oxide that density favours smaller charges, lowers a positive defect's levels and raises a negative one's. No value has vibrations or temperature.", "known_errors": "Against 10 measured barriers for electrons, in stacks with stoichiometric interfaces, HSE06 was 1.34 eV off on average (42% of their size), mostly too low. That failed our check, as it did no better between like cases than predicting no change. Against 8 measured barriers for electrons, in stacks with oxidised interfaces, HSE06 was 0.80 eV off on average (25% of their size), mostly too low. That failed our check, as it did no better between like cases than predicting no change. A defect's shift of the barrier had the measured sign in 9 of 9 cases in HSE06, as a median over sites, though 7 of those medians were under 0.1 eV. No formation energy or size of a shift was checked. Where this model's barriers differ from a real gate's, a defect inside the oxide can take another charge there, and its energy differs by about its charge times that. In r²SCAN, doubling the cell's area (at one k-point) lowered the formation energies of charged defects inside the oxide by 0.07 to 0.21 eV in HfO₂ (four cases, averaging 3.5% of their mean size) and by 0.4 to 0.5 eV in SiO₂ (three, 23%). It moved two in amorphous Al₂O₃ by −0.1 and +0.7 eV, the second of which had rebuilt the small cell's glass, and two at an interface by up to 0.06 eV. A harder search, from other random starts, agreed within 0.02 eV in 22 of 23 sampled cases, and lowered one O vacancy in a glass by 1.4 eV (23%). Both used only PET-MAD. Further starts from another learned potential lowered 5 of 50 cases by over 0.1 eV, by a median of 0.4 eV (19%) and up to 4.8, and the method says whether this case had those. No search annealed, so a lower form can still be missed, above all in a glass.", "conventions": "A formation energy exchanges atoms with fcc Al and hcp Zr. A solid element has its r²SCAN structure and no spin, and a hybrid's energy for a metal is a doubtful zero. Edges and peaks count from the Fermi level, and the near atoms' places from the defect, with z rising through the oxide from interface 1 to 2. The barrier runs from the Fermi level to the oxide's conduction edge, and HSE06's is for its own relaxed stack. The bands' shift fades towards a far electrode because the two are shorted. A peak is one in the density of Kohn–Sham states on the oxide's atoms near the defect, between −5 and +2.8 eV, and isn't a charge transition level. An orbital of both spins that lay wholly on those atoms would count as two states. The defect's charge state counts from the clean site, and is inferred from the count of electrons, the spin and the electrode's gain of Bader electrons, where those agree. Other charge states are given if they were found within 0.7 eV in r²SCAN, or 0.35 in HSE06. The electrode's gain is a tenth to four fifths of the charge, since the oxide's polarisation offsets part of it, and its outer layer can take part.", "the_site_in_the_clean_stack_in_r²SCAN": [{"atom": "Zr202", "bonds_angstrom": ["O 2.04", "O 2.07", "O 2.15", "O 2.16", "O 2.17", "O 2.26", "O 2.26"], "bader_charge": 2.69}], "formation_energy_eV": {"HSE06": 2.79, "LAK": 2.6, "r²SCAN": 2.76}, "inferred_charge_state": {"HSE06": "−1", "LAK": "−1", "r²SCAN": "−1"}, "electron_barrier_of_the_clean_interface_eV": {"HSE06": 1.65, "LAK": 1.42, "r²SCAN": 1.39}, "agreement_of_the_functionals": {"formation_energy": "the same sign in all, with a spread of 0.19 eV, or 7% of its mean size"}, "relaxed_structure": {"HSE06": {"bonds_angstrom": {"Al301": {"O210": 1.87, "O198": 1.93, "O186": 1.93, "O214": 2.04, "O192": 2.05, "O218": 2.17}}, "largest_move_of_a_host_atom_angstrom": {"within 5 Å": 0.38, "beyond": 0.09}, "near_atoms_angstrom": {"Al301": [0.0, 0.0, 0.0], "O210": [0.08, -1.53, 1.07], "O198": [-1.53, -0.91, -0.74], "O186": [1.06, -0.76, -1.42], "O214": [1.32, 1.02, 1.18], "O192": [-0.91, 1.46, -1.12], "O218": [-1.26, 1.0, 1.46], "O196": [1.8, 1.8, -1.34], "Zr206": [-1.61, -2.63, 0.36], "Zr181": [-2.44, 0.17, -2.2], "Zr228": [0.21, 2.37, 2.42], "Zr207": [-2.43, 2.42, 0.35], "O221": [-2.59, -1.59, 1.83], "Zr182": [2.8, 0.21, -2.18], "Zr180": [0.23, 2.43, -2.63], "O222": [2.76, -1.58, 1.83], "O190": [-0.21, -3.5, -1.2]}}, "r²SCAN": {"bonds_angstrom": {"Al301": {"O210": 1.86, "O198": 1.93, "O186": 1.93, "O214": 2.03, "O192": 2.06, "O218": 2.11}}, "largest_move_of_a_host_atom_angstrom": {"within 5 Å": 0.39, "beyond": 0.1}}}, "electrons": {"HSE06": {"oxide_edges_nearest_the_defect_in_the_clean_stack_eV": {"valence": -3.52, "conduction": 1.69}, "those_edges_as_the_layer_of_defects_shifts_them_eV": {"valence": -3.26, "conduction": 1.95}, "peaks_that_it_adds_in_that_gap": "none found", "bader_electrons_gained_by_the_electrode": -0.39, "bader_charges": {"Al301": 2.59, "O210": -1.43, "O198": -1.42, "O186": -1.45, "O214": -1.46, "O192": -1.46, "O218": -1.42}, "their_changes_from_the_clean_stack": {"O210": -0.09, "O198": -0.08, "O186": -0.11, "O214": -0.07, "O192": -0.07, "O218": -0.03}, "spin_on_the_near_atoms_muB": 0.0, "shift_of_the_oxide's_bands_eV_by_distance_from_that_interface": {"4 Å": 0.12, "7 Å": 0.23, "11 Å": 0.27, "15 Å": 0.17, "18 Å": 0.06}}, "LAK": {"oxide_edges_nearest_the_defect_in_the_clean_stack_eV": {"valence": -2.8, "conduction": 1.48}, "those_edges_as_the_layer_of_defects_shifts_them_eV": {"valence": -2.53, "conduction": 1.75}, "peaks_that_it_adds_in_that_gap": "none found", "bader_electrons_gained_by_the_electrode": -0.38, "bader_charges": {"Al301": 2.6, "O210": -1.43, "O198": -1.42, "O186": -1.44, "O214": -1.46, "O192": -1.46, "O218": -1.43}, "their_changes_from_the_clean_stack": {"O210": -0.1, "O198": -0.08, "O186": -0.11, "O214": -0.07, "O192": -0.07, "O218": -0.04}, "spin_on_the_near_atoms_muB": 0.0, "shift_of_the_oxide's_bands_eV_by_distance_from_that_interface": {"4 Å": 0.12, "7 Å": 0.22, "11 Å": 0.26, "15 Å": 0.18, "18 Å": 0.09}}, "r²SCAN": {"oxide_edges_nearest_the_defect_in_the_clean_stack_eV": {"valence": -2.7, "conduction": 1.45}, "those_edges_as_the_layer_of_defects_shifts_them_eV": {"valence": -2.43, "conduction": 1.72}, "peaks_that_it_adds_in_that_gap": "none found", "bader_electrons_gained_by_the_electrode": -0.36, "bader_charges": {"Al301": 2.6, "O210": -1.42, "O198": -1.4, "O186": -1.43, "O214": -1.45, "O192": -1.45, "O218": -1.41}, "their_changes_from_the_clean_stack": {"O210": -0.1, "O198": -0.08, "O186": -0.11, "O214": -0.08, "O192": -0.07, "O218": -0.04}, "spin_on_the_near_atoms_muB": 0.0, "shift_of_the_oxide's_bands_eV_by_distance_from_that_interface": {"4 Å": 0.12, "7 Å": 0.23, "11 Å": 0.26, "15 Å": 0.18, "18 Å": 0.09}}}, "run_times": ["search of the defect's forms with the learned potential PET-MAD (300 atoms): 116 s on 16 vCPUs (AMD EPYC).", "relaxation with r²SCAN (300 atoms): 106 s on 16 vCPUs (AMD EPYC).", "single point with r²SCAN, 2 runs (300 atoms): 220 to 576 s each on 32 vCPUs (AMD EPYC).", "relaxation with r²SCAN, 6 runs (300 atoms): 336 to 1,725 s each on 32 vCPUs (AMD EPYC, AMD EPYC 9755, Intel Xeon).", "relaxations with a learned potential, and not DFT (300 atoms): 15 s on one shared H100.", "single point with r²SCAN, 2 runs (300 atoms): 21 to 45 s each on one H100.", "single point with HSE06 (300 atoms): 459 s on one H200.", "relaxation with HSE06 (300 atoms): 44 s on one H200.", "single point with HSE06, 2 runs (300 atoms): 235 to 252 s each on one H100.", "relaxation with HSE06 (300 atoms): 58 s on one H100.", "single point with LAK (300 atoms): 577 s on 32 vCPUs (AMD EPYC).", "single point with LAK (300 atoms): 50 s on one H100."]}